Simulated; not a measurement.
{"material": "amorphous SiO₂/largely crystalline HfO₂ with an oxide layer of 50% V and 50% Y, at 3.6×10¹⁴ cations/cm²", "family": "thinner and thicker dipole layers between amorphous silica and largely crystalline hafnia", "design": {"dopant": "V", "codopant": "Y", "share": 50, "cations": 4}, "added_cations_1e14_per_cm2": {"V": 1.81, "Y": 1.81}, "method": "Learned potentials made this structure. NEP89 quenched the two films, and PET-MAD relaxed them, and then, with every mass set to 25 u, melted the middle of the stack at 5000 K, held it at 3200 K for 4.5 ps, cooled it to 1400 K in 9 ps and then to 100 K, and relaxed it. r²SCAN at 500 eV (PAW, Γ point, dipole correction) then relaxed it for up to 12 steps, towards 0.12 eV/Å. Atoms tagged 0 stayed where the potentials put them, and those tagged 2 moved as one body. The undoped stacks' and crystalline oxides' values were calculated beforehand in the DFT code, with the same PAW files. A threshold shift is the vacuum step of a blank, which is the same stack with a layer of HfO₂, less this stack's. The blank's layer has as many cations as this one. What HSE06 adds to the blank is taken from a blank with eight. No cell was tested for whether bonds still join the silica to the hafnia.", "check_against_measurements": "At this dose the method failed its check. With La, Al and Y, mean shifts from the blank were 0.165 V off, where predicting no shift gives 0.166, though the three came out in the measured order. From the stack with no layer, which wasn't the check's zero, they were 0.05 V off. The measured values were interpolated or scaled from other doses, and the other elements and quantities are unchecked at this one. No measured shift was compared for V. Measured with Y alone, in other stacks: −0.14 V for 0.1 nm of its oxide, and −0.22 V for 0.7 nm (Zheng et al., IEEE Transactions on Electron Devices, 2022).", "limits": "There is no silicon channel, gate metal or fixed charge, and the layer was put at the interface by hand. The potentials have no explicit long-range electrostatics. PET-MAD's energies favour large dipoles more than r²SCAN's do, so it probably exaggerates differences between layers. The slab's free faces can set its gap. The melt's height is fixed by an assumed volume for each oxide, which the added thickness mostly repeats.", "note": "This is one small glass. Its step scatters from glass to glass by 0.6 to 1.2 V, depending on the layer, so only the mean of many is a prediction. A state's shares are as the DFT code divides it among the atoms, and another division would give other shares.", "zero_of_the_shifts": "The blank only adds HfO₂ to HfO₂, which should shift nothing, yet its vacuum step lies 0.21 ± 0.05 V from that of the stack with no layer, for an unknown cause. So the zero of these shifts is unsure by about that much, and those from the blank were mostly more negative than the measured ones. This layer's mean shift is negative from the blank and positive from the stack with no layer, so the calculation doesn't show which way it moves a threshold.", "threshold_shift_of_all_cells_V": {"mean": -0.202, "standard_error": 0.075, "cells": 128, "mean_from_the_stack_with_no_layer": 0.011}, "r2SCAN": {"vacuum_step_hafnia_less_silica_eV": 0.343, "slab_gap_eV": 1.752, "highest_filled_state_shares": {"O": 0.96, "Si": 0.0, "Hf": 0.04, "Y": 0.0, "V": 0.0}, "lowest_empty_state_shares": {"O": 0.28, "Si": 0.0, "Hf": 0.03, "Y": 0.01, "V": 0.68}, "threshold_shift_V": -1.853, "largest_force_left_eV_per_angstrom": 0.23, "dopants": {"V": {"effective_coordination_number": 3.84, "oxygen_bond_angstrom": 1.709, "share_of_its_oxygens_on_Si": 0.12, "share_of_its_oxygens_on_Hf": 0.75}, "Y": {"effective_coordination_number": 5.16, "oxygen_bond_angstrom": 2.254, "share_of_its_oxygens_on_Si": 0.17, "share_of_its_oxygens_on_Hf": 0.75}}, "Si_O_Si_bridges": 45, "oxygens_on_one_Si": 6, "O_O_bonds": 0}, "structure_from_the_learned_potentials": {"cell_angstrom": [10.5, 10.5, 28.0], "elements": "O O O O O O Si O Si Si Si O O O O O Si Si Si O O O O O O Si Si Si O O O Si O O O O Si O O O O Si O O O O Si Si O O Si Si O O Si O O O O O Si Si Si Si O O O Si O O O Si O O Hf O O Hf O Hf O O O Hf O Hf O O O O Hf O Hf Hf Hf Hf O O O O O O Hf O O O Hf O Hf O O O O Hf O O Hf Hf O O O Hf O O Hf O Hf O O O Hf Hf O O O Hf Hf O O O O Hf O O Y O V O O V O Y O O O O", "tags": "101110011011010001010010011000100001011110010000100011110011111001010101211122122221221112212111211211222111121122221212211221122111221221112221111111111111", "positions_angstrom": [[8.012, 2.684, 9.712], [5.072, 6.774, 6.423], [6.519, 4.701, 9.031], [9.805, 6.41, 11.941], [1.251, 8.171, 11.867], [7.881, 7.636, 6.086], [1.552, 8.604, 6.428], [5.613, 8.792, 10.802], [4.914, 5.107, 9.303], [4.148, 9.952, 6.26], [8.289, 0.091, 11.68], [5.092, 6.541, 10.013], [2.979, 3.093, 6.33], [3.299, 2.276, 12.075], [3.766, 5.393, 8.152], [9.77, 1.144, 8.517], [4.413, 2.364, 6.561], [5.61, 9.204, 12.371], [8.202, 1.289, 8.921], [4.171, 4.041, 10.251], [1.189, 4.68, 7.912], [5.832, 3.13, 6.253], [1.795, 0.151, 12.105], [2.469, 7.542, 7.292], [9.342, 5.638, 5.364], [0.824, 6.658, 11.508], [3.286, 0.699, 11.775], [9.357, 4.074, 5.811], [6.7, 7.83, 8.277], [0.802, 9.751, 7.292], [1.05, 6.461, 9.915], [0.252, 5.694, 8.773], [4.373, 0.968, 5.713], [9.897, 6.681, 7.772], [2.63, 5.498, 5.83], [7.852, 4.67, 11.394], [3.447, 0.871, 8.714], [8.605, 1.538, 12.294], [0.697, 9.836, 9.853], [5.865, 2.839, 11.821], [7.632, 7.157, 10.666], [7.42, 2.819, 6.533], [1.883, 1.278, 8.531], [4.134, 4.584, 12.833], [0.444, 3.66, 5.723], [4.423, 2.023, 8.15], [1.805, 4.212, 6.455], [0.62, 0.262, 8.531], [7.063, 9.947, 12.554], [3.784, 10.035, 7.853], [9.432, 7.019, 6.232], [6.34, 7.835, 6.7], [3.086, 6.14, 14.544], [9.464, 4.9, 9.463], [6.284, 7.62, 9.876], [1.804, 5.637, 12.245], [8.34, 2.939, 5.125], [7.462, 1.465, 7.466], [5.302, 8.275, 13.661], [3.718, 0.493, 10.242], [4.407, 3.419, 11.727], [8.196, 6.251, 11.914], [2.689, 5.004, 13.415], [3.541, 6.37, 6.878], [8.438, 3.956, 7.209], [7.879, 0.156, 10.06], [2.795, 9.296, 5.555], [7.976, 4.288, 9.734], [5.598, 9.187, 6.135], [9.662, 9.748, 11.924], [0.24, 7.899, 5.689], [0.707, 9.63, 11.449], [7.832, 3.249, 20.857], [7.61, 6.468, 13.359], [0.499, 10.157, 19.032], [1.523, 6.148, 17.414], [7.831, 10.25, 20.857], [3.993, 1.495, 21.354], [9.941, 9.958, 17.207], [1.328, 6.744, 22.449], [7.875, 1.497, 22.814], [10.36, 6.746, 21.055], [10.359, 3.246, 21.057], [9.6, 3.244, 18.231], [2.622, 4.995, 22.825], [1.328, 3.244, 22.45], [1.873, 0.432, 17.796], [9.311, 7.05, 17.088], [9.864, 1.394, 19.186], [7.875, 4.996, 22.812], [6.582, 3.244, 22.444], [1.453, 8.236, 18.794], [9.245, 4.995, 21.341], [6.844, 3.173, 16.237], [5.294, 6.774, 15.235], [8.135, 8.717, 17.196], [0.182, 1.494, 22.87], [8.214, 9.993, 15.413], [8.424, 3.831, 14.433], [5.436, 1.494, 22.875], [6.007, 3.653, 17.958], [4.156, 8.597, 19.177], [1.328, 10.244, 22.45], [0.181, 4.996, 22.871], [2.582, 6.748, 20.868], [3.799, 5.142, 19.201], [4.24, 3.31, 18.48], [9.838, 4.991, 19.223], [7.499, 2.994, 12.952], [10.358, 10.244, 21.058], [0.384, 6.023, 14.998], [4.22, 1.432, 19.22], [5.106, 10.244, 21.062], [6.582, 6.743, 22.443], [2.623, 1.498, 22.826], [5.435, 8.493, 22.875], [3.205, 6.972, 18.582], [9.245, 1.495, 21.342], [4.128, 9.654, 16.542], [2.58, 3.249, 20.866], [7.833, 6.748, 20.856], [10.416, 6.84, 18.7], [4.037, 6.902, 16.774], [2.623, 8.497, 22.823], [3.994, 8.494, 21.352], [9.428, 8.591, 19.19], [1.89, 2.653, 15.689], [5.435, 4.994, 22.874], [7.874, 8.496, 22.811], [0.595, 3.214, 17.061], [5.02, 10.308, 18.294], [2.24, 10.104, 16.098], [0.181, 8.493, 22.872], [5.106, 3.244, 21.062], [0.503, 0.9, 15.267], [6.582, 10.243, 22.444], [9.246, 8.494, 21.341], [5.764, 1.236, 16.868], [8.602, 1.832, 16.693], [6.777, 9.479, 18.296], [5.107, 6.744, 21.06], [3.993, 4.994, 21.353], [2.58, 10.25, 20.867], [3.372, 3.313, 16.738], [5.263, 0.416, 14.975], [6.132, 5.011, 15.417], [9.425, 0.554, 15.966], [3.084, 1.046, 15.025], [6.922, 7.571, 16.045], [1.717, 6.612, 15.708], [4.463, 10.409, 12.619], [8.47, 5.788, 15.343], [6.404, 2.156, 14.433], [1.551, 8.292, 15.554], [1.892, 3.827, 14.147], [8.37, 4.272, 17.034]]}, "structure_after_r2SCAN": {"cell_angstrom": [10.5, 10.5, 28.0], "elements": "O O O O O O Si O Si Si Si O O O O O Si Si Si O O O O O O Si Si Si O O O Si O O O O Si O O O O Si O O O O Si Si O O Si Si O O Si O O O O O Si Si Si Si O O O Si O O O Si O O Hf O O Hf O Hf O O O Hf O Hf O O O O Hf O Hf Hf Hf Hf O O O O O O Hf O O O Hf O Hf O O O O Hf O O Hf Hf O O O Hf O O Hf O Hf O O O Hf Hf O O O Hf Hf O O O O Hf O O Y O V O O V O Y O O O O", "tags": "101110011011010001010010011000100001011110010000100011110011111001010101211122122221221112212111211211222111121122221212211221122111221221112221111111111111", "positions_angstrom": [[8.009, 2.714, 9.669], [5.072, 6.774, 6.423], [6.531, 4.748, 8.969], [9.827, 6.416, 11.958], [1.239, 8.21, 11.855], [7.881, 7.636, 6.086], [1.552, 8.604, 6.428], [5.644, 8.912, 10.706], [4.935, 5.147, 9.294], [4.148, 9.952, 6.26], [8.328, 0.2, 11.69], [5.125, 6.576, 10.021], [2.979, 3.093, 6.33], [3.328, 2.359, 12.032], [3.766, 5.393, 8.152], [9.77, 1.144, 8.517], [4.413, 2.364, 6.561], [5.631, 9.36, 12.267], [8.202, 1.289, 8.921], [4.213, 4.059, 10.212], [1.189, 4.68, 7.912], [5.832, 3.13, 6.253], [1.808, 0.212, 12.075], [2.469, 7.542, 7.292], [9.342, 5.638, 5.364], [0.858, 6.682, 11.522], [3.29, 0.78, 11.769], [9.357, 4.074, 5.811], [6.7, 7.83, 8.277], [0.802, 9.751, 7.292], [1.045, 6.451, 9.923], [0.252, 5.694, 8.773], [4.373, 0.968, 5.713], [9.897, 6.681, 7.772], [2.63, 5.498, 5.83], [7.832, 4.774, 11.319], [3.447, 0.871, 8.714], [8.64, 1.66, 12.257], [0.694, 9.838, 9.847], [5.937, 2.863, 11.756], [7.679, 7.26, 10.614], [7.42, 2.819, 6.533], [1.883, 1.278, 8.531], [4.251, 4.672, 12.749], [0.444, 3.66, 5.723], [4.423, 2.023, 8.15], [1.805, 4.212, 6.455], [0.62, 0.262, 8.531], [7.075, 10.077, 12.524], [3.784, 10.035, 7.853], [9.432, 7.019, 6.232], [6.34, 7.835, 6.7], [3.315, 6.29, 14.464], [9.472, 4.893, 9.439], [6.297, 7.68, 9.869], [1.877, 5.711, 12.268], [8.34, 2.939, 5.125], [7.462, 1.465, 7.466], [5.326, 8.348, 13.462], [3.717, 0.515, 10.237], [4.48, 3.459, 11.694], [8.21, 6.338, 11.854], [2.836, 5.097, 13.411], [3.541, 6.37, 6.878], [8.438, 3.956, 7.209], [7.896, 0.187, 10.071], [2.795, 9.296, 5.555], [7.972, 4.316, 9.684], [5.598, 9.187, 6.135], [9.681, 9.831, 11.936], [0.24, 7.899, 5.689], [0.719, 9.68, 11.452], [8.301, 3.894, 20.679], [7.564, 6.601, 13.266], [0.728, 10.845, 18.788], [1.941, 6.686, 17.295], [8.3, 10.895, 20.68], [4.462, 2.14, 21.177], [10.131, 10.461, 16.988], [1.797, 7.389, 22.272], [8.344, 2.142, 22.637], [10.829, 7.391, 20.878], [10.828, 3.891, 20.88], [9.831, 3.886, 18.116], [3.092, 5.64, 22.648], [1.797, 3.889, 22.272], [1.947, 1.229, 17.423], [9.684, 7.568, 16.914], [10.152, 2.025, 19.017], [8.344, 5.642, 22.635], [7.051, 3.889, 22.266], [1.972, 9.075, 18.108], [9.714, 5.64, 21.164], [7.061, 3.502, 16.18], [5.618, 6.984, 14.984], [8.378, 9.118, 16.796], [0.651, 2.14, 22.692], [8.331, 10.495, 15.201], [8.625, 4.081, 14.268], [5.905, 2.139, 22.698], [6.277, 4.02, 17.897], [4.617, 9.144, 19.072], [1.797, 10.889, 22.272], [0.65, 5.641, 22.694], [3.051, 7.393, 20.691], [4.252, 5.783, 19.02], [4.482, 3.859, 18.407], [10.191, 5.667, 19.019], [7.591, 3.177, 12.896], [10.827, 10.889, 20.881], [0.63, 6.367, 14.896], [4.588, 1.975, 19.076], [5.575, 10.89, 20.885], [7.051, 7.388, 22.266], [3.092, 2.143, 22.649], [5.904, 9.138, 22.697], [3.697, 7.564, 18.34], [9.714, 2.14, 21.165], [4.531, 10.081, 16.707], [3.049, 3.894, 20.689], [8.302, 7.394, 20.679], [10.854, 7.456, 18.469], [4.46, 7.383, 16.55], [3.092, 9.142, 22.646], [4.464, 9.139, 21.175], [10.028, 9.191, 19.08], [2.11, 2.816, 15.821], [5.904, 5.639, 22.697], [8.343, 9.141, 22.634], [0.818, 3.813, 16.949], [5.584, 10.836, 18.342], [2.642, 10.215, 16.329], [0.65, 9.138, 22.694], [5.575, 3.89, 20.885], [0.464, 1.483, 14.963], [7.051, 10.888, 22.267], [9.715, 9.14, 21.164], [6.166, 1.574, 16.786], [8.845, 2.35, 16.652], [7.245, 9.793, 18.154], [5.576, 7.389, 20.883], [4.462, 5.639, 21.176], [3.049, 10.896, 20.69], [3.662, 3.64, 16.668], [5.44, 0.734, 14.953], [6.345, 5.225, 15.291], [9.566, 1.085, 15.78], [3.235, 1.133, 15.041], [7.252, 7.863, 15.731], [2.002, 6.963, 15.531], [4.51, 10.546, 12.582], [8.78, 6.058, 15.175], [6.481, 2.498, 14.386], [1.943, 8.626, 15.235], [2.11, 3.934, 14.196], [8.558, 4.8, 16.904]]}, "run_times": ["melt and quench of 2 cells with the learned potential PET-MAD, 64 runs (156 atoms): 1,928 to 7,287 s each on 4 vCPUs (AMD EPYC, Intel Xeon).", "r²SCAN relaxation, 128 runs (156 atoms): 80 to 894 s each on 16 vCPUs (AMD EPYC, Intel Xeon).", "HSE06 single point, 4 runs (156 atoms): 507 to 569 s each on 16 vCPUs (AMD EPYC)."]}